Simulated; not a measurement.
{"formula": "Nb2NiSe2S4", "space_group": "C2/m", "property": "one free layer's structure and bands, and the energy to peel it off the crystal", "method": {"name": "r²SCAN+rVV10", "program": "dft", "known_error": "In our tests its exfoliation energies lay within the wide scatter of measurements for three crystals and 35% under the one measurement for a fourth, and of gapless layers only graphene has been compared, whose work function it put 0.3 eV too low."}, "notes": ["The layer's values leave out spin–orbit coupling.", "The shortest contact between the crystal's layers is Se–Se.", "The layer was relaxed with about 14 Å of vacuum between its images, keeping its symmetry, and wasn't tested for distortions or unstable vibrations. Its cell is converged to about 0.3% by its stress, with any steps made between relaxations in fixed cells.", "The space group and the ground state are the bulk crystal's, as are the sizes of the errors in the later notes, though their warnings about the method hold for the layer too."], "caution": "Some of these results are doubtful; see the notes after them.", "structure": {"free_layer": {"layer_group_in_its_standard_setting": "c2/m11", "cell": {"a": 3.325, "b": 9.036, "gamma": 100.6}, "columns": ["element", "x", "y", "height_Å"], "atoms": [["Ni", 0.0, 0.0, 0.0], ["Nb", 0.3509, 0.7018, -0.491], ["Nb", 0.6491, 0.2982, 0.491], ["Se", 0.9292, 0.8583, -1.944], ["Se", 0.0708, 0.1417, 1.944], ["S", 0.7571, 0.5142, -1.295], ["S", 0.1031, 0.2062, -1.182], ["S", 0.8969, 0.7938, 1.182], ["S", 0.2429, 0.4858, 1.295]], "relaxed_in": "r²SCAN+rVV10"}, "bulk_crystal": {"cell": {"a": 12.322, "b": 3.33, "c": 10.428, "beta": 121.62}, "sites": [["Ni", "2a", 0, 0, 0], ["Nb", "4i", 0.313, 0, 0.7049], ["Se", "4i", 0.2206, 0, 0.1268], ["S", "4i", 0.0121, 0, 0.2166], ["S", "4i", 0.3431, 0, 0.4744]], "relaxed_in": "r²SCAN+rVV10", "starting_structure": "a calculated one from the Open Quantum Materials Database"}}, "values": {"exfoliation_energy_meV_per_Å2": 20.9, "exfoliation_energy_meV_per_atom": 69, "layer_band_gap_eV": 0.0, "layer_states_at_fermi_level_per_eV_per_atom": 0.22, "layer_band_overlap_eV": 0.39, "layer_work_function_eV": 5.57, "layer_magnetic_order": "none", "layer_thickness_between_outermost_nuclei_Å": 3.89, "layer_strain_when_freed_percent": {"least": -0.3, "greatest": -0.1}, "layer_spacing_in_the_crystal_Å": 6.14, "shortest_contact_between_layers_Å": 3.51}, "ground_state": {"method": "r²SCAN+rVV10", "program": "dft", "energy_above_hull_meV_per_atom": 48, "magnetic_order": "none"}, "notes_on_the_results": {"notes": ["The layer's bands overlap only slightly, and the method makes gaps too narrow, so the real layer may have one."]}, "run_times": {"this_property": ["r²SCAN+rVV10 single point, 14 runs (9 atoms): from 11 s (102 k-points, cell with vacuum) to 36 s (1,122 k-points) on 16 vCPUs (AMD EPYC), summing to 6.0 min.", "r²SCAN+rVV10 relaxation in a fixed cell, 4 runs (9 atoms, 102 k-points, cell with vacuum): from 16 s to 21 s (both of those: 4 steps) on 16 vCPUs (AMD EPYC), summing to 70 s.", "r²SCAN+rVV10 single point with band energies, 2 runs (9 atoms, 102 k-points, cell with vacuum): 15 s (bands at 28 k-points) and 20 s (bands at 114 k-points) on 16 vCPUs (AMD EPYC).", "Together these used 2.1 vCPU-hours."]}}